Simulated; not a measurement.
{"formula": "Sr2Ni3PdSb4", "space_group": "P-4m2", "property": "band gap", "method": {"name": "HSE06, without phonons or spin–orbit coupling", "program": "dft", "known_error": "In our tests HSE06 closed several narrow gaps, of up to 0.3 eV, and an optical one of 0.75 eV. A zero can also be false where the real crystal has a lower symmetry."}, "values": {"band_gap_eV": 0.0, "band_gap_with_spin_orbit_eV": null}, "structure": {"cell": {"a": 4.553, "c": 10.266}, "sites": [["Sr", "2g", 0, 0.5, 0.2443], ["Ni", "1a", 0, 0, 0], ["Ni", "2g", 0, 0.5, 0.6182], ["Pd", "1b", 0.5, 0.5, 0], ["Sb", "1c", 0.5, 0.5, 0.5], ["Sb", "1d", 0, 0, 0.5], ["Sb", "2g", 0, 0.5, 0.8668]], "relaxed_in": "r²SCAN", "starting_structure": "a calculated one from the Alexandria database"}, "ground_state": {"method": "r²SCAN", "program": "dft", "energy_above_hull_meV_per_atom": 4, "band_gap_eV": 0.0, "band_gap_with_spin_orbit_eV": 0.0, "magnetic_order": "none"}, "notes_on_the_results": {"notes": ["HSE06 with spin–orbit coupling wasn't run, since so plain a metal would have no gap with it either."]}, "run_times": {"this_property": ["HSE06 single point with band energies (10 atoms, 72 k-points, bands at 4 k-points): 36 s on 16 vCPUs (AMD EPYC)."]}}